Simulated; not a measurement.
{"property": "how strain changes a point defect's energies", "host": "fluorite-type CoSi2", "formula": "CoSi2", "defect": "In on a site of Co", "symbol": "In_Co", "method": "Plane-wave PAW DFT, in a supercell of 96 sites with 6×6×6 k-points, Methfessel–Paxton smearing of 0.2 eV and the defect's own symmetry, at 0 K and without vibrations, dispersion or spin–orbit coupling. It started on that site and was rattled and relaxed, and no other site was searched. PBEsol relaxed the atoms to 0.005 eV/Å without strain, and to 0.01 at each strain of the series. r²SCAN and RPBE each moved the atoms again, without strain. Each method has its own lattice and elastic constants, and its cutoff's middle is 390 eV in PBEsol, 570 eV in r²SCAN and 390 eV in RPBE. Each relaxed cell was searched for lower electronic states of that symmetry. A strained one starts from the unstrained structure and magnetic order, so another form may come lower under strain. Dipoles come from the stress less the perfect supercell's, averaged over the defect's own symmetry.", "known_error": "On about 4×4×4 k-points the main method (PBEsol, or RPBE in Fe, Co and Ni) missed 63 measured volumes of solutes and vacancies in elemental metals by just over 25% of their mean size on average, with every clear sign right, which narrowly fails a mark that was set beforehand. It was worst in iron and for both vacancies that were checked, whose contractions came out about twice the measured ones. No compound was checked. The series' departures from straight lines depend on the k-mesh, and are unsure.", "definitions": "Strain and stress are positive in tension. The conventional cell's a lies along x and its b in the plane of x and y, and tensors are listed as xx, yy, zz, yz, xz and xy. The elastic dipole is minus the formation energy's slope in the strain, with the atoms' chemical potentials fixed. The relaxation volume is that energy's slope in the pressure, where 1 Å³ is 6.24 meV/GPa. It's the crystal's change of volume at a fixed number of sites. An atom's listed neighbours are only its nearest, and may leave out bonds that are over about a tenth longer. Under biaxial strain the crystal is a film on the named plane with a free face, and under uniaxial stress a bar along the named direction with free sides, both by linear elasticity.", "notes": [], "host_crystal": {"space_group": "Fm-3m", "a_b_c_Å": {"PBEsol": [5.312, 5.312, 5.312], "r²SCAN": [5.315, 5.315, 5.315], "RPBE": [5.391, 5.391, 5.391]}, "volume_per_atom_Å3": {"PBEsol": 12.49, "r²SCAN": 12.51, "RPBE": 13.05}, "bulk_modulus_GPa": {"PBEsol": 194, "r²SCAN": 197, "RPBE": 171}, "elastic_constants_in_PBEsol_GPa": {"C11": 263, "C12": 160, "C44": 96}}, "structure_in_PBEsol": {"point_group_within_0.04_Å": "m-3m", "in_words": "One In has 8 Si at 2.59 Å, and lies on a site of Co, which in the perfect crystal has 8 neighbours at a mean 2.30 Å.", "nearest_atoms_Å": ["In 0.00 0.00 0.00", "Si 1.49 1.49 1.49", "Si -1.49 -1.49 -1.49", "Si 1.49 1.49 -1.49", "Si 1.49 -1.49 1.49", "Si -1.49 1.49 -1.49", "Si 1.49 -1.49 -1.49", "Si -1.49 -1.49 1.49", "Si -1.49 1.49 1.49"]}, "Bader_charges_and_volumes_in_PBEsol": "In -0.27 e and 18.5 Å³; the perfect host's Co -1.17 e and 13.5 Å³; the perfect host's Si +0.58 e and 12.0 Å³", "elastic_dipole_eV": {"PBEsol": [22.4, 22.4, 22.4, 0.0, 0.0, 0.0], "r²SCAN": [23.1, 23.1, 23.1, 0.0, 0.0, 0.0], "RPBE": [21.5, 21.5, 21.5, 0.0, 0.0, 0.0]}, "relaxation_volume_Å3": {"PBEsol": 18.4, "r²SCAN": 18.8, "RPBE": 20.2}, "slopes_of_the_formation_energy": {"meV_per_%_of_biaxial_strain": {"(0 0 1)": {"PBEsol": -174, "r²SCAN": -184, "RPBE": -161}}, "meV_per_%_of_strain_under_uniaxial_stress": {"[1 0 0]": {"PBEsol": -54, "r²SCAN": -58, "RPBE": -50}}}, "agreement_of_the_methods": "Each of the defect's volumes and slopes has 3 methods. Of the 3 that aren't close to zero, they agree on every sign, and their range is a median 12% of the largest size.", "series_in_PBEsol": {"hydrostatic_pressure": {"volume_change_%": [-1.5, 0.0, 1.5], "pressure_GPa": [3.02, 0.0, -2.81], "defect": {"change_in_formation_energy_meV": [340, 0, -332], "mean_distance_from_In_to_its_8_nearest_Si_Å": [2.57, 2.586, 2.602]}}, "biaxial_strain_on_(0 0 1)": {"strain_%": [-2.0, -1.0, 0.0, 1.0, 2.0], "stress_GPa": [-4.57, -2.27, 0.0, 2.28, 4.63], "volume_change_per_unit_strain": 0.78, "defect": {"change_in_formation_energy_meV": [318, 166, 0, -184, -390], "mean_distance_from_In_to_its_8_nearest_Si_Å": [2.572, 2.577, 2.586, 2.596, 2.609]}}, "uniaxial_stress_along_[1 0 0]": {"strain_%": [-1.0, 0.0, 1.0], "stress_GPa": [-1.47, 0.0, 1.36], "volume_change_per_unit_strain": 0.24, "defect": {"change_in_formation_energy_meV": [50, 0, -57], "mean_distance_from_In_to_its_8_nearest_Si_Å": [2.583, 2.586, 2.589]}}}, "run_times": ["PBEsol relaxation, in the DFT code (96 atoms): 54 s on 16 vCPUs (Intel Xeon).", "PBEsol relaxation and search for lower states of the perfect supercell, in the DFT code (96 atoms): 55 s on 16 vCPUs (AMD EPYC).", "PBEsol relaxation and search for lower states, in the DFT code (96 atoms): 114 s on 16 vCPUs (AMD EPYC).", "PBEsol relaxations and searches for lower states under strain of the perfect supercell, in the DFT code, 3 runs (96 atoms): 101 to 382 s each on 16 vCPUs (AMD EPYC).", "PBEsol relaxations and searches for lower states under strain, in the DFT code, 3 runs (96 atoms): 456 to 874 s each on 16 vCPUs (AMD EPYC, Intel Xeon).", "r²SCAN relaxation and search for lower states of the perfect supercell, in the DFT code (96 atoms): 144 s on 16 vCPUs (AMD EPYC).", "r²SCAN relaxation and search for lower states, in the DFT code (96 atoms): 476 s on 16 vCPUs (Intel Xeon).", "RPBE relaxation and search for lower states of the perfect supercell, in the DFT code (96 atoms): 84 s on 16 vCPUs (AMD EPYC).", "RPBE relaxation and search for lower states, in the DFT code (96 atoms): 180 s on 16 vCPUs (Intel Xeon)."]}